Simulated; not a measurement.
{"material": "amorphous Be₀.₇La₀.₃O₁.₁₅ on 4H-SiC", "family": "amorphous insulators on GaN and silicon carbide", "design": {"channel": "4H-SiC", "host": "Be", "guest": "La", "share": 0.3, "nitrogen": 0}, "what": "one periodic stack of amorphous Be₀.₇La₀.₃O₁.₁₅ and 4H-SiC(0001), with two interfaces", "formula": "Be37La16C120H24O73Si120", "method": "Quenched from the melt with the learned potential PET-MAD, and partly relaxed in r²SCAN with the channel's inner planes held. The barriers use this stack's line-up, HSE06 edges for the channel, and dielectric-dependent PBE0 edges for the vibrating glass. The channel is two mirrored halves, whose backs are capped with hydrogen and face each other across a gap.", "check_against_measurements": {"summary": "Barriers for holes were compared with 18 photoemission values from three groups, mostly of simple oxides on GaN. A change of insulator within one group's values was 0.63 eV off, against 1.03 eV for predicting no change, but among the metal oxides alone it was hardly better than predicting no change. Barriers for electrons failed the same check (1.6 eV off, no better than no change), and oxynitrides, the interface's own dipole and the other properties are unchecked.", "properties": {"barrier for holes": {"bar": "missed, with an error in a change of 0.63 eV, where 0.5 was allowed and predicting no change gives 1.03", "least_change_taken_as_resolved": "0.65 eV"}}, "failed": {"barrier for electrons": "an error in a change of 1.63 eV, against a bar of 0.50 and 1.60 for predicting no change"}}, "known_limit": "Against 12 measured cases on GaN and SiC, ten of this method's conduction edges were within about 0.8 eV, as often high as low. MgO's was about 3 eV too low, and that of an oxide of Al and Ti 1.5 eV too high. So a change in the barrier for electrons between insulators was no better than predicting none.", "caveats": ["By our own rule, a cell is partly crystallised if its cations' strongest Bragg peak is over half a perfect crystal's. Glassy ones have 0.15 to 0.4 of it, and some lie between.", "The hybrid's gaps of these glasses can miss those of real films by about 2 eV either way. Silica's is 9.9 eV against a measured 8.9 (Afanas'ev and Stesmans, 2000), and MgO's barriers on GaN are 2.3 eV for holes and 0.1 for electrons, against a measured 1.2 and 2.8 (Supardan and colleagues, 2019)."], "quench_ps": 14.1, "partly_crystallised": false, "strongest_bragg_peak_of_the_cations": 0.175, "barriers_ev": {"electrons": 1.235, "holes": 2.206}, "r2scan_gap_at_one_k_point_ev": 2.867, "largest_force_left_ev_angstrom": 0.096, "structure_from_learned_potential": {"lattice_angstrom": [[9.228, 5.328, 0.0], [-9.228, 5.328, 0.0], [0.0, 0.0, 44.376]], "sites_fractional": [["Si", 0.0012, 0.5013, 0.6177], ["Si", 0.1638, 0.8423, 0.6232], ["Si", 0.999, 0.0037, 0.6172], ["Si", 0.165, 0.333, 0.6175], ["Si", 0.3332, 0.673, 0.6189], ["Si", 0.3304, 0.1727, 0.6151], ["Si", 0.5026, 0.5044, 0.6174], ["Si", 0.6639, 0.8363, 0.6175], ["Si", 0.4997, 0.0027, 0.6181], ["Si", 0.6702, 0.3403, 0.6167], ["Si", 0.8382, 0.6725, 0.6169], ["Si", 0.8365, 0.1716, 0.6171], ["C", 0.1656, 0.6736, 0.6059], ["C", 0.3316, 0.0029, 0.6049], ["C", 0.1631, 0.1688, 0.6018], ["C", 0.3333, 0.5026, 0.6051], ["C", 0.4991, 0.8364, 0.6026], ["C", 0.5017, 0.3378, 0.6027], ["C", 0.6685, 0.6708, 0.6035], ["C", 0.832, 0.002, 0.6036], ["C", 0.6678, 0.1709, 0.6042], ["C", 0.8367, 0.5045, 0.6029], ["C", 0.002, 0.8389, 0.6041], ["C", 0.0022, 0.3369, 0.6025], ["Si", 0.1665, 0.6689, 0.5621], ["Si", 0.3322, 0.9992, 0.5616], ["Si", 0.1655, 0.1669, 0.5601], ["Si", 0.3332, 0.5005, 0.5615], ["Si", 0.4997, 0.8337, 0.5608], ["Si", 0.5005, 0.3342, 0.5604], ["Si", 0.6668, 0.6674, 0.5609], ["Si", 0.833, 0.0001, 0.5609], ["Si", 0.6667, 0.1672, 0.5611], ["Si", 0.8342, 0.5007, 0.5606], ["Si", 0.0011, 0.8343, 0.5613], ["Si", 0.0005, 0.334, 0.5605], ["C", 0.1667, 0.5, 0.5467], ["C", 0.3333, 0.8333, 0.5467], ["C", 0.1667, 1.0, 0.5467], ["C", 0.3333, 0.3333, 0.5467], ["C", 0.5, 0.6667, 0.5467], ["C", 0.5, 0.1667, 0.5467], ["C", 0.6667, 0.5, 0.5467], ["C", 0.8333, 0.8333, 0.5467], ["C", 0.6667, 1.0, 0.5467], ["C", 0.8333, 0.3333, 0.5467], ["C", 0.0, 0.6667, 0.5467], ["C", 0.0, 0.1667, 0.5467], ["Si", 0.1667, 0.5, 0.5041], ["Si", 0.3333, 0.8333, 0.5041], ["Si", 0.1667, 1.0, 0.5041], ["Si", 0.3333, 0.3333, 0.5041], ["Si", 0.5, 0.6667, 0.5041], ["Si", 0.5, 0.1667, 0.5041], ["Si", 0.6667, 0.5, 0.5041], ["Si", 0.8333, 0.8333, 0.5041], ["Si", 0.6667, 1.0, 0.5041], ["Si", 0.8333, 0.3333, 0.5041], ["Si", 0.0, 0.6667, 0.5041], ["Si", 0.0, 0.1667, 0.5041], ["C", 0.1667, 0.6667, 0.4899], ["C", 0.3333, 0.0, 0.4899], ["C", 0.1667, 0.1667, 0.4899], ["C", 0.3333, 0.5, 0.4899], ["C", 0.5, 0.8333, 0.4899], ["C", 0.5, 0.3333, 0.4899], ["C", 0.6667, 0.6667, 0.4899], ["C", 0.8333, 0.0, 0.4899], ["C", 0.6667, 0.1667, 0.4899], ["C", 0.8333, 0.5, 0.4899], ["C", 0.0, 0.8333, 0.4899], ["C", 0.0, 0.3333, 0.4899], ["Si", 0.1667, 0.6667, 0.4473], ["Si", 0.3333, 0.0, 0.4473], ["Si", 0.1667, 0.1667, 0.4473], ["Si", 0.3333, 0.5, 0.4473], ["Si", 0.5, 0.8333, 0.4473], ["Si", 0.5, 0.3333, 0.4473], ["Si", 0.6667, 0.6667, 0.4473], ["Si", 0.8333, 0.0, 0.4473], ["Si", 0.6667, 0.1667, 0.4473], ["Si", 0.8333, 0.5, 0.4473], ["Si", 0.0, 0.8333, 0.4473], ["Si", 0.0, 0.3333, 0.4473], ["C", 1.0, 0.5, 0.4333], ["C", 0.1667, 0.8333, 0.4333], ["C", 0.0, 0.0, 0.4333], ["C", 0.1667, 0.3333, 0.4333], ["C", 0.3333, 0.6667, 0.4333], ["C", 0.3333, 0.1667, 0.4333], ["C", 0.5, 0.5, 0.4333], ["C", 0.6667, 0.8333, 0.4333], ["C", 0.5, 1.0, 0.4333], ["C", 0.6667, 0.3333, 0.4333], ["C", 0.8333, 0.6667, 0.4333], ["C", 0.8333, 0.1667, 0.4333], ["Si", 1.0, 0.5, 0.3906], ["Si", 0.1667, 0.8333, 0.3906], ["Si", 0.0, 0.0, 0.3906], ["Si", 0.1667, 0.3333, 0.3906], ["Si", 0.3333, 0.6667, 0.3906], ["Si", 0.3333, 0.1667, 0.3906], ["Si", 0.5, 0.5, 0.3906], ["Si", 0.6667, 0.8333, 0.3906], ["Si", 0.5, 1.0, 0.3906], ["Si", 0.6667, 0.3333, 0.3906], ["Si", 0.8333, 0.6667, 0.3906], ["Si", 0.8333, 0.1667, 0.3906], ["C", 0.1667, 0.6667, 0.3764], ["C", 0.3333, 0.0, 0.3764], ["C", 0.1667, 0.1667, 0.3764], ["C", 0.3333, 0.5, 0.3764], ["C", 0.5, 0.8333, 0.3764], ["C", 0.5, 0.3333, 0.3764], ["C", 0.6667, 0.6667, 0.3764], ["C", 0.8333, 0.0, 0.3764], ["C", 0.6667, 0.1667, 0.3764], ["C", 0.8333, 0.5, 0.3764], ["C", 0.0, 0.8333, 0.3764], ["C", 0.0, 0.3333, 0.3764], ["H", 0.1667, 0.6667, 0.3523], ["H", 0.3333, 0.0, 0.3523], ["H", 0.1667, 0.1667, 0.3523], ["H", 0.3333, 0.5, 0.3523], ["H", 0.5, 0.8333, 0.3523], ["H", 0.5, 0.3333, 0.3523], ["H", 0.6667, 0.6667, 0.3523], ["H", 0.8333, 0.0, 0.3523], ["H", 0.6667, 0.1667, 0.3523], ["H", 0.8333, 0.5, 0.3523], ["H", 0.0, 0.8333, 0.3523], ["H", 0.0, 0.3333, 0.3523], ["Si", 0.0067, 0.5041, 0.0008], ["Si", 0.1695, 0.8338, 0.003], ["Si", 0.0051, 0.9978, 0.0004], ["Si", 0.1682, 0.3318, 0.0009], ["Si", 0.3343, 0.6692, 0.0014], ["Si", 0.3343, 0.1676, 0.0011], ["Si", 0.5024, 0.4994, 0.0], ["Si", 0.6638, 0.829, 0.9991], ["Si", 0.5024, 0.0051, 0.9988], ["Si", 0.6716, 0.3371, 0.9979], ["Si", 0.8386, 0.6713, 0.0009], ["Si", 0.8358, 0.1651, 0.9983], ["C", 0.1697, 0.6679, 0.0161], ["C", 0.3361, 0.0021, 0.0145], ["C", 0.1672, 0.166, 0.015], ["C", 0.3351, 0.5009, 0.014], ["C", 0.5024, 0.8367, 0.0136], ["C", 0.5037, 0.334, 0.0136], ["C", 0.6686, 0.6668, 0.0141], ["C", 0.8343, 0.9971, 0.0124], ["C", 0.6708, 0.1697, 0.0127], ["C", 0.837, 0.502, 0.0134], ["C", 0.0033, 0.8343, 0.016], ["C", 0.0011, 0.3333, 0.0134], ["Si", 0.1669, 0.6666, 0.0578], ["Si", 0.3342, 0.0006, 0.057], ["Si", 0.1666, 0.1664, 0.0572], ["Si", 0.3336, 0.5001, 0.0568], ["Si", 0.5007, 0.8343, 0.0565], ["Si", 0.5012, 0.3336, 0.0565], ["Si", 0.6669, 0.6669, 0.0567], ["Si", 0.8331, 0.9992, 0.0561], ["Si", 0.6674, 0.1674, 0.056], ["Si", 0.8336, 0.5, 0.0564], ["Si", 0.0003, 0.8336, 0.0576], ["Si", 0.9998, 0.3331, 0.0565], ["C", 0.1667, 0.5, 0.0708], ["C", 0.3333, 0.8333, 0.0708], ["C", 0.1667, 1.0, 0.0708], ["C", 0.3333, 0.3333, 0.0708], ["C", 0.5, 0.6667, 0.0708], ["C", 0.5, 0.1667, 0.0708], ["C", 0.6667, 0.5, 0.0708], ["C", 0.8333, 0.8333, 0.0708], ["C", 0.6667, 1.0, 0.0708], ["C", 0.8333, 0.3333, 0.0708], ["C", 0.0, 0.6667, 0.0708], ["C", 0.0, 0.1667, 0.0708], ["Si", 0.1667, 0.5, 0.1135], ["Si", 0.3333, 0.8333, 0.1135], ["Si", 0.1667, 1.0, 0.1135], ["Si", 0.3333, 0.3333, 0.1135], ["Si", 0.5, 0.6667, 0.1135], ["Si", 0.5, 0.1667, 0.1135], ["Si", 0.6667, 0.5, 0.1135], ["Si", 0.8333, 0.8333, 0.1135], ["Si", 0.6667, 1.0, 0.1135], ["Si", 0.8333, 0.3333, 0.1135], ["Si", 0.0, 0.6667, 0.1135], ["Si", 0.0, 0.1667, 0.1135], ["C", 0.1667, 0.6667, 0.1277], ["C", 0.3333, 0.0, 0.1277], ["C", 0.1667, 0.1667, 0.1277], ["C", 0.3333, 0.5, 0.1277], ["C", 0.5, 0.8333, 0.1277], ["C", 0.5, 0.3333, 0.1277], ["C", 0.6667, 0.6667, 0.1277], ["C", 0.8333, 0.0, 0.1277], ["C", 0.6667, 0.1667, 0.1277], ["C", 0.8333, 0.5, 0.1277], ["C", 0.0, 0.8333, 0.1277], ["C", 0.0, 0.3333, 0.1277], ["Si", 0.1667, 0.6667, 0.1702], ["Si", 0.3333, 0.0, 0.1702], ["Si", 0.1667, 0.1667, 0.1702], ["Si", 0.3333, 0.5, 0.1702], ["Si", 0.5, 0.8333, 0.1702], ["Si", 0.5, 0.3333, 0.1702], ["Si", 0.6667, 0.6667, 0.1702], ["Si", 0.8333, 0.0, 0.1702], ["Si", 0.6667, 0.1667, 0.1702], ["Si", 0.8333, 0.5, 0.1702], ["Si", 0.0, 0.8333, 0.1702], ["Si", 0.0, 0.3333, 0.1702], ["C", 1.0, 0.5, 0.1843], ["C", 0.1667, 0.8333, 0.1843], ["C", 0.0, 0.0, 0.1843], ["C", 0.1667, 0.3333, 0.1843], ["C", 0.3333, 0.6667, 0.1843], ["C", 0.3333, 0.1667, 0.1843], ["C", 0.5, 0.5, 0.1843], ["C", 0.6667, 0.8333, 0.1843], ["C", 0.5, 1.0, 0.1843], ["C", 0.6667, 0.3333, 0.1843], ["C", 0.8333, 0.6667, 0.1843], ["C", 0.8333, 0.1667, 0.1843], ["Si", 1.0, 0.5, 0.227], ["Si", 0.1667, 0.8333, 0.227], ["Si", 0.0, 0.0, 0.227], ["Si", 0.1667, 0.3333, 0.227], ["Si", 0.3333, 0.6667, 0.227], ["Si", 0.3333, 0.1667, 0.227], ["Si", 0.5, 0.5, 0.227], ["Si", 0.6667, 0.8333, 0.227], ["Si", 0.5, 1.0, 0.227], ["Si", 0.6667, 0.3333, 0.227], ["Si", 0.8333, 0.6667, 0.227], ["Si", 0.8333, 0.1667, 0.227], ["C", 0.1667, 0.6667, 0.2412], ["C", 0.3333, 0.0, 0.2412], ["C", 0.1667, 0.1667, 0.2412], ["C", 0.3333, 0.5, 0.2412], ["C", 0.5, 0.8333, 0.2412], ["C", 0.5, 0.3333, 0.2412], ["C", 0.6667, 0.6667, 0.2412], ["C", 0.8333, 0.0, 0.2412], ["C", 0.6667, 0.1667, 0.2412], ["C", 0.8333, 0.5, 0.2412], ["C", 0.0, 0.8333, 0.2412], ["C", 0.0, 0.3333, 0.2412], ["H", 0.1667, 0.6667, 0.2653], ["H", 0.3333, 0.0, 0.2653], ["H", 0.1667, 0.1667, 0.2653], ["H", 0.3333, 0.5, 0.2653], ["H", 0.5, 0.8333, 0.2653], ["H", 0.5, 0.3333, 0.2653], ["H", 0.6667, 0.6667, 0.2653], ["H", 0.8333, 0.0, 0.2653], ["H", 0.6667, 0.1667, 0.2653], ["H", 0.8333, 0.5, 0.2653], ["H", 0.0, 0.8333, 0.2653], ["H", 0.0, 0.3333, 0.2653], ["O", 0.6913, 0.2942, 0.8173], ["La", 0.4323, 0.1237, 0.837], ["O", 0.6919, 0.0582, 0.7592], ["O", 0.2161, 0.6227, 0.8532], ["Be", 0.4919, 0.8351, 0.6646], ["Be", 0.0544, 0.5346, 0.8446], ["La", 0.2413, 0.1109, 0.7502], ["O", 0.4682, 0.6411, 0.916], ["Be", 0.8085, 0.292, 0.8864], ["O", 0.643, 0.5738, 0.8023], ["O", 0.1458, 0.3104, 0.6551], ["Be", 0.2672, 0.4862, 0.7659], ["O", 0.6729, 0.9262, 0.849], ["Be", 0.5507, 0.5986, 0.8931], ["O", 0.8341, 0.6597, 0.6536], ["O", 0.9621, 0.5999, 0.8567], ["Be", 0.0591, 0.9463, 0.6822], ["Be", 0.0066, 0.3265, 0.6662], ["Be", 0.8268, 0.293, 0.8297], ["Be", 0.3253, 0.3238, 0.8804], ["O", 0.6883, 0.3133, 0.7545], ["O", 0.1892, 0.6831, 0.9174], ["O", 0.6806, 0.3511, 0.9608], ["O", 0.4017, 0.0132, 0.8934], ["O", 0.9384, 0.053, 0.7476], ["O", 0.4207, 0.3386, 0.7255], ["O", 0.8731, 0.0785, 0.8018], ["O", 0.3218, 0.6763, 0.9644], ["Be", 0.959, 0.479, 0.6878], ["Be", 0.8698, 0.6808, 0.6922], ["La", 0.628, 0.5359, 0.749], ["O", 0.9838, 0.3536, 0.7011], ["O", 0.4466, 0.1943, 0.7876], ["O", 0.1933, 0.5553, 0.783], ["O", 0.1669, 0.0998, 0.6983], ["O", 0.2723, 0.2668, 0.9153], ["O", 0.6854, 0.5601, 0.6973], ["Be", 0.9497, 0.9988, 0.7813], ["O", 0.932, 0.5365, 0.779], ["O", 0.6584, 0.1419, 0.7065], ["O", 0.2001, 0.3892, 0.7374], ["O", 0.2683, 0.8874, 0.8273], ["La", 0.1632, 0.8159, 0.8782], ["O", 0.5012, 0.4406, 0.8837], ["Be", 0.6912, 0.5172, 0.663], ["O", 0.5285, 0.5077, 0.6544], ["Be", 0.6212, 0.8817, 0.7604], ["Be", 0.0419, 0.3452, 0.732], ["Be", 0.8594, 0.1322, 0.7672], ["O", 0.9414, 0.3153, 0.7612], ["La", 0.041, 0.7796, 0.7966], ["O", 0.9907, 0.4006, 0.8229], ["O", 0.0093, 0.0174, 0.6545], ["La", 0.3835, 0.7568, 0.8044], ["Be", 0.0296, 0.836, 0.9519], ["O", 0.1003, 0.0447, 0.7967], ["O", 0.0014, 0.8087, 0.9168], ["O", 0.8615, 0.6945, 0.9642], ["La", 0.8698, 0.5314, 0.9275], ["Be", 0.2373, 0.2329, 0.9482], ["O", 0.5026, 0.8535, 0.6997], ["O", 0.3494, 0.6936, 0.6551], ["O", 0.0206, 0.9807, 0.9636], ["O", 0.9191, 0.3327, 0.9133], ["Be", 0.676, 0.1691, 0.7401], ["O", 0.9591, 0.604, 0.7034], ["La", 0.7181, 0.5349, 0.8495], ["Be", 0.8522, 0.3996, 0.7611], ["La", 0.0694, 0.1737, 0.839], ["Be", 0.8245, 0.1849, 0.9299], ["Be", 0.5132, 0.999, 0.7054], ["O", 0.8323, 0.7957, 0.8311], ["O", 0.4223, 0.5796, 0.8317], ["O", 0.4557, 0.5861, 0.7107], ["O", 0.001, 0.4735, 0.6542], ["O", 0.6845, 0.8169, 0.7334], ["O", 0.326, 0.1738, 0.9644], ["La", 0.8464, 0.9074, 0.9227], ["Be", 0.5091, 0.7476, 0.7238], ["O", 0.7266, 0.0535, 0.9084], ["O", 0.168, 0.861, 0.7546], ["O", 0.1589, 0.8179, 0.9657], ["O", 0.3134, 0.1902, 0.6509], ["O", 0.8607, 0.8122, 0.7723], ["La", 0.2148, 0.774, 0.7122], ["Be", 0.6096, 0.2663, 0.7863], ["O", 0.2239, 0.392, 0.8703], ["O", 0.6754, 0.3656, 0.6534], ["O", 0.905, 0.0088, 0.8743], ["O", 0.6402, 0.8298, 0.7942], ["Be", 0.4835, 0.5421, 0.8048], ["O", 0.2845, 0.1892, 0.8579], ["Be", 0.3456, 0.4306, 0.7221], ["O", 0.0342, 0.5288, 0.9639], ["Be", 0.0291, 0.4637, 0.7891], ["O", 0.3836, 0.0158, 0.7149], ["O", 0.5016, 0.992, 0.6546], ["O", 0.4978, 0.0152, 0.9622], ["Be", 0.7707, 0.0537, 0.8721], ["O", 0.7083, 0.7186, 0.8845], ["O", 0.4466, 0.785, 0.7535], ["Be", 0.1796, 0.6861, 0.9529], ["Be", 0.7758, 0.8496, 0.8581], ["La", 0.4856, 0.2363, 0.9211], ["O", 0.1715, 0.3175, 0.964], ["La", 0.7953, 0.0152, 0.693], ["Be", 0.8567, 0.8719, 0.7384], ["La", 0.4765, 0.8775, 0.9221], ["O", 0.1482, 0.8577, 0.6601], ["O", 0.6384, 0.8025, 0.9615], ["O", 0.8401, 0.1538, 0.962], ["Be", 0.7413, 0.7543, 0.8002], ["Be", 0.5521, 0.578, 0.686], ["Be", 0.7285, 0.9561, 0.816], ["La", 0.1885, 0.4555, 0.9196], ["Be", 0.2906, 0.5306, 0.8513], ["O", 0.8172, 0.2097, 0.859], ["Be", 0.1673, 0.1704, 0.667], ["Be", 0.5251, 0.6441, 0.9484], ["O", 0.8592, 0.1848, 0.6537], ["La", 0.4803, 0.2255, 0.6876], ["O", 0.4136, 0.5048, 0.7742], ["O", 0.7086, 0.3568, 0.8906], ["O", 0.9241, 0.8421, 0.7054], ["O", 0.5032, 0.5076, 0.9633], ["O", 0.6491, 0.8398, 0.6545]]}, "structure_after_r2scan": {"lattice_angstrom": [[9.228, 5.328, 0.0], [-9.228, 5.328, 0.0], [0.0, 0.0, 44.376]], "sites_fractional": [["Si", 0.0001, 0.4989, 0.6174], ["Si", 0.1648, 0.8363, 0.621], ["Si", 0.9974, 0.0001, 0.6171], ["Si", 0.1637, 0.3309, 0.6174], ["Si", 0.3317, 0.6711, 0.6186], ["Si", 0.3286, 0.1693, 0.6153], ["Si", 0.5003, 0.5021, 0.617], ["Si", 0.6619, 0.8343, 0.6173], ["Si", 0.499, 0.0015, 0.6175], ["Si", 0.669, 0.3387, 0.6165], ["Si", 0.836, 0.6703, 0.6168], ["Si", 0.8348, 0.1691, 0.617], ["C", 0.1645, 0.669, 0.6048], ["C", 0.3315, 0.0015, 0.6043], ["C", 0.1621, 0.1665, 0.602], ["C", 0.3317, 0.501, 0.6051], ["C", 0.4979, 0.8347, 0.6025], ["C", 0.4996, 0.3352, 0.6028], ["C", 0.6668, 0.6691, 0.6034], ["C", 0.8309, 0.9999, 0.6037], ["C", 0.6672, 0.1697, 0.6041], ["C", 0.8359, 0.5031, 0.603], ["C", 0.0008, 0.8359, 0.604], ["C", 0.0006, 0.3344, 0.6025], ["Si", 0.1662, 0.6675, 0.5617], ["Si", 0.3325, 0.9993, 0.5613], ["Si", 0.1653, 0.1664, 0.5602], ["Si", 0.3328, 0.5001, 0.5614], ["Si", 0.4994, 0.8334, 0.5607], ["Si", 0.5001, 0.3336, 0.5605], ["Si", 0.6666, 0.6673, 0.5609], ["Si", 0.8327, 0.9997, 0.561], ["Si", 0.6667, 0.1671, 0.5611], ["Si", 0.8342, 0.5005, 0.5607], ["Si", 0.0005, 0.8337, 0.5612], ["Si", 0.0003, 0.3334, 0.5605], ["C", 0.1667, 0.5, 0.5467], ["C", 0.3333, 0.8333, 0.5467], ["C", 0.1667, 1.0, 0.5467], ["C", 0.3333, 0.3333, 0.5467], ["C", 0.5, 0.6667, 0.5467], ["C", 0.5, 0.1667, 0.5467], ["C", 0.6667, 0.5, 0.5467], ["C", 0.8333, 0.8333, 0.5467], ["C", 0.6667, 1.0, 0.5467], ["C", 0.8333, 0.3333, 0.5467], ["C", 0.0, 0.6667, 0.5467], ["C", 0.0, 0.1667, 0.5467], ["Si", 0.1667, 0.5, 0.5041], ["Si", 0.3333, 0.8333, 0.5041], ["Si", 0.1667, 1.0, 0.5041], ["Si", 0.3333, 0.3333, 0.5041], ["Si", 0.5, 0.6667, 0.5041], ["Si", 0.5, 0.1667, 0.5041], ["Si", 0.6667, 0.5, 0.5041], ["Si", 0.8333, 0.8333, 0.5041], ["Si", 0.6667, 1.0, 0.5041], ["Si", 0.8333, 0.3333, 0.5041], ["Si", 0.0, 0.6667, 0.5041], ["Si", 0.0, 0.1667, 0.5041], ["C", 0.1667, 0.6667, 0.4899], ["C", 0.3333, 0.0, 0.4899], ["C", 0.1667, 0.1667, 0.4899], ["C", 0.3333, 0.5, 0.4899], ["C", 0.5, 0.8333, 0.4899], ["C", 0.5, 0.3333, 0.4899], ["C", 0.6667, 0.6667, 0.4899], ["C", 0.8333, 0.0, 0.4899], ["C", 0.6667, 0.1667, 0.4899], ["C", 0.8333, 0.5, 0.4899], ["C", 0.0, 0.8333, 0.4899], ["C", 0.0, 0.3333, 0.4899], ["Si", 0.1667, 0.6667, 0.4473], ["Si", 0.3333, 0.0, 0.4473], ["Si", 0.1667, 0.1667, 0.4473], ["Si", 0.3333, 0.5, 0.4473], ["Si", 0.5, 0.8333, 0.4473], ["Si", 0.5, 0.3333, 0.4473], ["Si", 0.6667, 0.6667, 0.4473], ["Si", 0.8333, 0.0, 0.4473], ["Si", 0.6667, 0.1667, 0.4473], ["Si", 0.8333, 0.5, 0.4473], ["Si", 0.0, 0.8333, 0.4473], ["Si", 0.0, 0.3333, 0.4473], ["C", 1.0, 0.5, 0.4333], ["C", 0.1667, 0.8333, 0.4333], ["C", 0.0, 0.0, 0.4333], ["C", 0.1667, 0.3333, 0.4333], ["C", 0.3333, 0.6667, 0.4333], ["C", 0.3333, 0.1667, 0.4333], ["C", 0.5, 0.5, 0.4333], ["C", 0.6667, 0.8333, 0.4333], ["C", 0.5, 1.0, 0.4333], ["C", 0.6667, 0.3333, 0.4333], ["C", 0.8333, 0.6667, 0.4333], ["C", 0.8333, 0.1667, 0.4333], ["Si", 1.0, 0.5, 0.3906], ["Si", 0.1667, 0.8333, 0.3906], ["Si", 0.0, 0.0, 0.3906], ["Si", 0.1667, 0.3333, 0.3906], ["Si", 0.3333, 0.6667, 0.3906], ["Si", 0.3333, 0.1667, 0.3906], ["Si", 0.5, 0.5, 0.3906], ["Si", 0.6667, 0.8333, 0.3906], ["Si", 0.5, 1.0, 0.3906], ["Si", 0.6667, 0.3333, 0.3906], ["Si", 0.8333, 0.6667, 0.3906], ["Si", 0.8333, 0.1667, 0.3906], ["C", 0.1667, 0.6667, 0.3764], ["C", 0.3333, 0.0, 0.3764], ["C", 0.1667, 0.1667, 0.3764], ["C", 0.3333, 0.5, 0.3764], ["C", 0.5, 0.8333, 0.3764], ["C", 0.5, 0.3333, 0.3764], ["C", 0.6667, 0.6667, 0.3764], ["C", 0.8333, 0.0, 0.3764], ["C", 0.6667, 0.1667, 0.3764], ["C", 0.8333, 0.5, 0.3764], ["C", 0.0, 0.8333, 0.3764], ["C", 0.0, 0.3333, 0.3764], ["H", 0.1667, 0.6667, 0.3523], ["H", 0.3333, 0.0, 0.3523], ["H", 0.1667, 0.1667, 0.3523], ["H", 0.3333, 0.5, 0.3523], ["H", 0.5, 0.8333, 0.3523], ["H", 0.5, 0.3333, 0.3523], ["H", 0.6667, 0.6667, 0.3523], ["H", 0.8333, 0.0, 0.3523], ["H", 0.6667, 0.1667, 0.3523], ["H", 0.8333, 0.5, 0.3523], ["H", 0.0, 0.8333, 0.3523], ["H", 0.0, 0.3333, 0.3523], ["Si", 0.0042, 0.5001, 0.0009], ["Si", 0.168, 0.8308, 0.0026], ["Si", 0.0041, 0.9957, 0.0002], ["Si", 0.1659, 0.3282, 0.001], ["Si", 0.3321, 0.6659, 0.0013], ["Si", 0.3325, 0.1648, 0.0014], ["Si", 0.4997, 0.4963, 0.9999], ["Si", 0.6611, 0.8258, 0.999], ["Si", 0.5006, 0.003, 0.9987], ["Si", 0.6694, 0.3344, 0.9978], ["Si", 0.8366, 0.6684, 0.0006], ["Si", 0.8337, 0.1615, 0.9983], ["C", 0.1678, 0.6651, 0.016], ["C", 0.3343, 0.9992, 0.0145], ["C", 0.1657, 0.1635, 0.0153], ["C", 0.333, 0.4981, 0.014], ["C", 0.5004, 0.8343, 0.0135], ["C", 0.502, 0.3316, 0.0137], ["C", 0.6668, 0.664, 0.0139], ["C", 0.8327, 0.994, 0.0123], ["C", 0.6693, 0.1674, 0.0127], ["C", 0.8352, 0.4997, 0.0133], ["C", 0.0019, 0.8318, 0.0156], ["C", 0.9992, 0.3301, 0.0135], ["Si", 0.1667, 0.6662, 0.0576], ["Si", 0.3338, 0.9999, 0.0569], ["Si", 0.1661, 0.1657, 0.0572], ["Si", 0.3332, 0.4996, 0.0567], ["Si", 0.5004, 0.834, 0.0564], ["Si", 0.5008, 0.3332, 0.0564], ["Si", 0.6667, 0.6663, 0.0565], ["Si", 0.8329, 0.9984, 0.056], ["Si", 0.6672, 0.167, 0.0558], ["Si", 0.8333, 0.4996, 0.0563], ["Si", 0.0001, 0.8332, 0.0574], ["Si", 0.9994, 0.3325, 0.0564], ["C", 0.1667, 0.5, 0.0708], ["C", 0.3333, 0.8333, 0.0708], ["C", 0.1667, 1.0, 0.0708], ["C", 0.3333, 0.3333, 0.0708], ["C", 0.5, 0.6667, 0.0708], ["C", 0.5, 0.1667, 0.0708], ["C", 0.6667, 0.5, 0.0708], ["C", 0.8333, 0.8333, 0.0708], ["C", 0.6667, 1.0, 0.0708], ["C", 0.8333, 0.3333, 0.0708], ["C", 0.0, 0.6667, 0.0708], ["C", 0.0, 0.1667, 0.0708], ["Si", 0.1667, 0.5, 0.1135], ["Si", 0.3333, 0.8333, 0.1135], ["Si", 0.1667, 1.0, 0.1135], ["Si", 0.3333, 0.3333, 0.1135], ["Si", 0.5, 0.6667, 0.1135], ["Si", 0.5, 0.1667, 0.1135], ["Si", 0.6667, 0.5, 0.1135], ["Si", 0.8333, 0.8333, 0.1135], ["Si", 0.6667, 1.0, 0.1135], ["Si", 0.8333, 0.3333, 0.1135], ["Si", 0.0, 0.6667, 0.1135], ["Si", 0.0, 0.1667, 0.1135], ["C", 0.1667, 0.6667, 0.1277], ["C", 0.3333, 0.0, 0.1277], ["C", 0.1667, 0.1667, 0.1277], ["C", 0.3333, 0.5, 0.1277], ["C", 0.5, 0.8333, 0.1277], ["C", 0.5, 0.3333, 0.1277], ["C", 0.6667, 0.6667, 0.1277], ["C", 0.8333, 0.0, 0.1277], ["C", 0.6667, 0.1667, 0.1277], ["C", 0.8333, 0.5, 0.1277], ["C", 0.0, 0.8333, 0.1277], ["C", 0.0, 0.3333, 0.1277], ["Si", 0.1667, 0.6667, 0.1702], ["Si", 0.3333, 0.0, 0.1702], ["Si", 0.1667, 0.1667, 0.1702], ["Si", 0.3333, 0.5, 0.1702], ["Si", 0.5, 0.8333, 0.1702], ["Si", 0.5, 0.3333, 0.1702], ["Si", 0.6667, 0.6667, 0.1702], ["Si", 0.8333, 0.0, 0.1702], ["Si", 0.6667, 0.1667, 0.1702], ["Si", 0.8333, 0.5, 0.1702], ["Si", 0.0, 0.8333, 0.1702], ["Si", 0.0, 0.3333, 0.1702], ["C", 1.0, 0.5, 0.1843], ["C", 0.1667, 0.8333, 0.1843], ["C", 0.0, 0.0, 0.1843], ["C", 0.1667, 0.3333, 0.1843], ["C", 0.3333, 0.6667, 0.1843], ["C", 0.3333, 0.1667, 0.1843], ["C", 0.5, 0.5, 0.1843], ["C", 0.6667, 0.8333, 0.1843], ["C", 0.5, 1.0, 0.1843], ["C", 0.6667, 0.3333, 0.1843], ["C", 0.8333, 0.6667, 0.1843], ["C", 0.8333, 0.1667, 0.1843], ["Si", 1.0, 0.5, 0.227], ["Si", 0.1667, 0.8333, 0.227], ["Si", 0.0, 0.0, 0.227], ["Si", 0.1667, 0.3333, 0.227], ["Si", 0.3333, 0.6667, 0.227], ["Si", 0.3333, 0.1667, 0.227], ["Si", 0.5, 0.5, 0.227], ["Si", 0.6667, 0.8333, 0.227], ["Si", 0.5, 1.0, 0.227], ["Si", 0.6667, 0.3333, 0.227], ["Si", 0.8333, 0.6667, 0.227], ["Si", 0.8333, 0.1667, 0.227], ["C", 0.1667, 0.6667, 0.2412], ["C", 0.3333, 0.0, 0.2412], ["C", 0.1667, 0.1667, 0.2412], ["C", 0.3333, 0.5, 0.2412], ["C", 0.5, 0.8333, 0.2412], ["C", 0.5, 0.3333, 0.2412], ["C", 0.6667, 0.6667, 0.2412], ["C", 0.8333, 0.0, 0.2412], ["C", 0.6667, 0.1667, 0.2412], ["C", 0.8333, 0.5, 0.2412], ["C", 0.0, 0.8333, 0.2412], ["C", 0.0, 0.3333, 0.2412], ["H", 0.1667, 0.6667, 0.2653], ["H", 0.3333, 0.0, 0.2653], ["H", 0.1667, 0.1667, 0.2653], ["H", 0.3333, 0.5, 0.2653], ["H", 0.5, 0.8333, 0.2653], ["H", 0.5, 0.3333, 0.2653], ["H", 0.6667, 0.6667, 0.2653], ["H", 0.8333, 0.0, 0.2653], ["H", 0.6667, 0.1667, 0.2653], ["H", 0.8333, 0.5, 0.2653], ["H", 0.0, 0.8333, 0.2653], ["H", 0.0, 0.3333, 0.2653], ["O", 0.6816, 0.2856, 0.8188], ["La", 0.4248, 0.1107, 0.8377], ["O", 0.6741, 0.0442, 0.7626], ["O", 0.2076, 0.6065, 0.8527], ["Be", 0.4862, 0.8359, 0.6646], ["Be", 0.0431, 0.5144, 0.8469], ["La", 0.2375, 0.105, 0.7504], ["O", 0.46, 0.6317, 0.9158], ["Be", 0.7972, 0.277, 0.8869], ["O", 0.6359, 0.5567, 0.8024], ["O", 0.143, 0.3062, 0.6551], ["Be", 0.2573, 0.4656, 0.7663], ["O", 0.6623, 0.907, 0.8498], ["Be", 0.5406, 0.5832, 0.8937], ["O", 0.8264, 0.6573, 0.6536], ["O", 0.9497, 0.5754, 0.8606], ["Be", 0.0315, 0.9555, 0.6861], ["Be", 0.0045, 0.3228, 0.6663], ["Be", 0.8139, 0.278, 0.831], ["Be", 0.311, 0.3049, 0.8813], ["O", 0.6825, 0.3088, 0.7566], ["O", 0.1805, 0.6704, 0.9174], ["O", 0.6762, 0.3476, 0.9606], ["O", 0.3929, 0.9998, 0.8932], ["O", 0.9199, 0.0398, 0.7479], ["O", 0.4145, 0.329, 0.7231], ["O", 0.8607, 0.0604, 0.8024], ["O", 0.318, 0.6698, 0.9642], ["Be", 0.9474, 0.47, 0.6873], ["Be", 0.8565, 0.675, 0.6916], ["La", 0.6156, 0.5269, 0.7487], ["O", 0.9775, 0.3486, 0.7012], ["O", 0.4387, 0.1895, 0.7884], ["O", 0.1847, 0.5296, 0.7848], ["O", 0.151, 0.0995, 0.6992], ["O", 0.2546, 0.244, 0.9156], ["O", 0.6766, 0.5561, 0.6972], ["Be", 0.9383, 0.9858, 0.7814], ["O", 0.9316, 0.5252, 0.7808], ["O", 0.649, 0.1302, 0.7103], ["O", 0.1899, 0.372, 0.7375], ["O", 0.261, 0.8734, 0.8264], ["La", 0.1545, 0.8017, 0.8782], ["O", 0.4884, 0.4235, 0.8848], ["Be", 0.683, 0.5135, 0.6628], ["O", 0.5233, 0.5038, 0.6541], ["Be", 0.6078, 0.8662, 0.7619], ["Be", 0.0321, 0.3333, 0.7323], ["Be", 0.8447, 0.1167, 0.7685], ["O", 0.9273, 0.2982, 0.7611], ["La", 0.0394, 0.7735, 0.7939], ["O", 0.9787, 0.382, 0.8245], ["O", 0.0055, 0.0124, 0.6545], ["La", 0.3746, 0.7363, 0.8057], ["Be", 0.0275, 0.83, 0.9517], ["O", 0.0905, 0.0352, 0.7957], ["O", 0.9993, 0.8027, 0.9165], ["O", 0.8598, 0.6919, 0.9637], ["La", 0.8668, 0.5224, 0.9271], ["Be", 0.2189, 0.21, 0.9487], ["O", 0.4941, 0.8483, 0.7002], ["O", 0.3447, 0.694, 0.6548], ["O", 0.0228, 0.9806, 0.9631], ["O", 0.9119, 0.3192, 0.9129], ["Be", 0.6705, 0.1633, 0.7439], ["O", 0.9435, 0.595, 0.7024], ["La", 0.7091, 0.5207, 0.8506], ["Be", 0.8467, 0.3906, 0.7627], ["La", 0.0587, 0.1606, 0.8393], ["Be", 0.8177, 0.1731, 0.93], ["Be", 0.503, 0.9852, 0.7131], ["O", 0.8234, 0.7788, 0.8316], ["O", 0.4146, 0.5586, 0.8326], ["O", 0.441, 0.5748, 0.7104], ["O", 0.0006, 0.4708, 0.6542], ["O", 0.6695, 0.805, 0.734], ["O", 0.3213, 0.1669, 0.9648], ["La", 0.841, 0.8963, 0.9234], ["Be", 0.4951, 0.7359, 0.7242], ["O", 0.7189, 0.0394, 0.909], ["O", 0.1442, 0.8502, 0.7505], ["O", 0.1565, 0.8118, 0.9652], ["O", 0.3101, 0.1818, 0.6516], ["O", 0.8485, 0.7994, 0.7722], ["La", 0.2002, 0.7693, 0.7048], ["Be", 0.6019, 0.264, 0.7881], ["O", 0.2124, 0.3762, 0.8713], ["O", 0.6738, 0.364, 0.6534], ["O", 0.8943, 0.9922, 0.8746], ["O", 0.6297, 0.8106, 0.795], ["Be", 0.4754, 0.5222, 0.8055], ["O", 0.273, 0.1739, 0.8578], ["Be", 0.333, 0.4158, 0.7206], ["O", 0.0301, 0.5213, 0.9638], ["Be", 0.0223, 0.4486, 0.7913], ["O", 0.3749, 0.0091, 0.7169], ["O", 0.5014, 0.9929, 0.6542], ["O", 0.495, 0.013, 0.962], ["Be", 0.7592, 0.0366, 0.8727], ["O", 0.7, 0.7012, 0.8854], ["O", 0.4358, 0.7717, 0.7544], ["Be", 0.1737, 0.6766, 0.953], ["Be", 0.7671, 0.8325, 0.8591], ["La", 0.4761, 0.2246, 0.9222], ["O", 0.1644, 0.3072, 0.9642], ["La", 0.7777, 0.0089, 0.6929], ["Be", 0.8405, 0.8625, 0.7389], ["La", 0.4684, 0.868, 0.9228], ["O", 0.1563, 0.841, 0.6578], ["O", 0.6326, 0.7969, 0.9613], ["O", 0.8363, 0.146, 0.9621], ["Be", 0.7334, 0.7373, 0.8009], ["Be", 0.54, 0.5688, 0.686], ["Be", 0.7176, 0.9371, 0.817], ["La", 0.1829, 0.4437, 0.9205], ["Be", 0.2822, 0.5138, 0.852], ["O", 0.7994, 0.1903, 0.8596], ["Be", 0.165, 0.1672, 0.6667], ["Be", 0.517, 0.6382, 0.9485], ["O", 0.8559, 0.1816, 0.6538], ["La", 0.4825, 0.2112, 0.6868], ["O", 0.4028, 0.4829, 0.7749], ["O", 0.6971, 0.3413, 0.8916], ["O", 0.9054, 0.8362, 0.7054], ["O", 0.4966, 0.5021, 0.9632], ["O", 0.6435, 0.8379, 0.6544]]}, "definitions": "The barrier for holes is the channel's valence edge less the insulator's, and that for electrons is the insulator's conduction edge less the channel's. By our own rule, the glass's valence edge passes over one filled level for every 20 anions, which in oxides usually puts it 0.2 to 0.7 eV under the highest, and with nitrogen can put it further. Its conduction edge passes over up to as many empty levels that are spread over fewer than ten atoms.", "run_times": ["r²SCAN and HSE06 on the channel's crystal (8 atoms): 8 s on 16 vCPUs (Intel Xeon).", "melt, quench and vibrations of the glass with PET-MAD, 6 runs (129 atoms): 2,774 to 3,009 s each on 4 vCPUs (AMD EPYC).", "r²SCAN relaxation of the glass in the DFT code, 6 runs (129 atoms): 213 to 464 s each on 16 vCPUs (AMD EPYC, Intel Xeon).", "levels of the glass in the DFT code, once with HSE06 and twice with dielectric-dependent PBE0, 6 runs (129 atoms): 229 to 921 s each on 16 vCPUs (AMD EPYC, Intel Xeon).", "melt and quench of the insulator on the channel with PET-MAD, 10 runs (294 atoms): 1,230 to 1,752 s each on 16 vCPUs (AMD EPYC, Intel Xeon).", "r²SCAN relaxation of the stack in the DFT code, 10 runs (390 atoms): 127 to 499 s each on 16 vCPUs (AMD EPYC, Intel Xeon)."]}